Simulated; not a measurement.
{"formula": "Cs3Cd2Br5Cl2", "space_group": "I4/mmm", "property": "spin–orbit splittings at the band edges", "method": {"name": "r²SCAN with spin–orbit coupling", "program": "dft", "known_error": "In our tests on 11 semiconductors with no atom heavier than tellurium, r²SCAN's split-off energies were typically 5% under the measured ones (in Carrier and Wei, arXiv:cond-mat/0403409), while its gaps are usually too narrow, and its spin splittings have had only one test against measurement (Sakano et al., arXiv:1205.3005)."}, "notes": ["The bands, and so the gap, were made self-consistent with spin–orbit coupling, with no atom moved.", "The crystal has an inversion, which with time reversal keeps every level twofold, so no band's spins are split.", "Coordinates of k are in the reciprocal axes of the conventional cell.", "The remaining notes are on the crystal's structure and ground state.", "The gap of a halide in r²SCAN+rVV10 is typically 25 to 35% too narrow, by our tests."], "structure": {"cell": {"a": 5.49, "c": 27.762}, "sites": [["Cs", "2a", 0, 0, 0], ["Cs", "4e", 0, 0, 0.1837], ["Cd", "4e", 0, 0, 0.3989], ["Br", "2b", 0, 0, 0.5], ["Br", "8g", 0, 0.5, 0.0957], ["Cl", "4e", 0, 0, 0.3064]], "relaxed_in": "r²SCAN+rVV10", "starting_structure": "a calculated one from the Alexandria database"}, "values": {"r²SCAN_gap_without_the_coupling_eV": 2.28, "r²SCAN_gap_with_the_coupling_eV": 2.18, "valence_top_at": "zone-boundary point k = (0.5, 0.5, 0)", "conduction_bottom_at": "Γ", "valence_spin_splitting_meV": 0, "valence_spin_splitting_coefficient_α_eV_Å": 0, "conduction_spin_splitting_meV": 0, "conduction_spin_splitting_coefficient_α_eV_Å": 0}, "ground_state": {"method": "r²SCAN+rVV10", "program": "dft", "energy_above_hull_meV_per_atom": 31, "magnetic_order": "none"}, "notes_on_the_results": {"notes": ["Without the coupling, neither edge is a threefold level that lies clear of the other bands, so no split-off energy is given."]}, "run_times": {"this_property": ["r²SCAN single point, 2 runs (12 atoms): 14 s (25 k-points) and 22 s (100 k-points) on 4 vCPUs (Intel Xeon).", "r²SCAN single point with band energies, 2 runs (12 atoms, 25 k-points): 15 s (bands at 10 k-points) and 23 s (bands at 29 k-points) on 4 vCPUs (Intel Xeon).", "r²SCAN+SOC single point with band energies (12 atoms, 25 k-points, with a search for the band edges over many further k-points): 12 s on 16 vCPUs (Intel Xeon).", "Together these used 8.1 vCPU-minutes."]}}